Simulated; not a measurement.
{"material": "amorphous Co₇₇Ta₁₄P₉", "nominal_atomic_percent": {"Co": 77.0, "P": 9.0, "Ta": 14.0}, "how_its_cells_were_made": "The learned potential PET-OMat-S 1.0 cooled 4 melts of about 100 atoms (starting temperature 2100 to 2300 K) at 23 to 25 K/ps, with its pressure corrected to DFT's, to 45% of their starting temperature, and then to 300 K in a few ps. VASP, in r²SCAN at one k-point, with collinear spin from a ferromagnetic start, then relaxed each glass's atoms and volume at 0 K. So fast a quench leaves more disorder than a real glass has, and the composition may really crystallise or unmix.", "cell": "Number 2 of 4. One cell's values scatter about the glass's.", "atoms_in_the_cell": {"Co": 77, "P": 9, "Ta": 14}, "structure": {"method": "A learned potential's quench, relaxed in r²SCAN by VASP.", "cubic_cell_side_angstrom": 10.547, "positions_angstrom": {"Co": [[0.33, 7.46, 1.78], [10.2, 1.37, 8.69], [3.27, 9.36, 6.04], [1.13, 3.64, 0.52], [6.68, 3.64, 8.35], [0.2, 0.18, 3.92], [9.22, 0.91, 2.03], [0.1, 2.85, 4.73], [6.75, 10.5, 3.26], [4.3, 0.22, 4.27], [1.04, 9.29, 5.83], [2.48, 6.65, 3.0], [8.92, 6.41, 2.95], [7.85, 7.99, 7.05], [5.14, 8.88, 10.5], [7.91, 0.29, 5.29], [3.07, 5.29, 1.0], [8.28, 5.59, 6.89], [4.66, 7.99, 4.22], [4.56, 2.88, 5.86], [8.61, 2.63, 6.69], [8.12, 0.03, 7.55], [1.99, 3.73, 3.01], [9.01, 4.03, 8.65], [9.3, 9.1, 5.5], [7.2, 8.28, 4.46], [6.3, 3.4, 3.89], [8.63, 6.71, 9.02], [9.64, 5.46, 0.53], [6.26, 5.94, 8.18], [4.62, 0.77, 10.52], [2.52, 1.02, 2.54], [0.32, 7.98, 4.04], [1.71, 0.31, 7.49], [0.01, 7.92, 10.06], [7.69, 8.99, 9.32], [1.37, 6.0, 9.97], [1.75, 7.91, 8.18], [10.47, 7.07, 6.51], [2.53, 8.13, 0.54], [3.89, 2.81, 3.71], [2.72, 2.76, 7.46], [8.58, 7.94, 0.72], [5.12, 4.67, 10.09], [9.41, 10.33, 10.35], [4.34, 4.71, 7.37], [2.07, 5.63, 7.4], [1.21, 9.97, 9.72], [5.2, 1.57, 2.31], [6.42, 6.03, 3.58], [5.76, 8.22, 8.22], [6.39, 4.3, 6.13], [6.43, 7.07, 10.24], [0.69, 1.34, 0.52], [5.92, 0.08, 8.71], [6.42, 1.67, 6.97], [4.11, 0.85, 7.04], [7.75, 4.26, 2.05], [2.95, 4.19, 9.31], [4.15, 7.27, 6.84], [0.61, 9.77, 1.62], [10.08, 3.97, 2.56], [2.3, 4.0, 5.59], [5.23, 4.38, 2.04], [7.72, 1.7, 9.06], [10.42, 4.5, 6.53], [2.39, 1.65, 9.48], [6.61, 8.34, 2.17], [8.54, 2.01, 4.01], [0.75, 3.65, 8.81], [4.74, 2.41, 8.79], [6.15, 6.65, 5.91], [6.3, 2.72, 0.28], [10.12, 0.72, 6.16], [7.47, 4.88, 10.2], [2.28, 7.18, 5.45], [4.57, 9.78, 2.08]], "P": [[7.32, 2.13, 2.17], [8.81, 6.93, 5.08], [2.79, 10.35, 0.7], [1.04, 5.42, 1.76], [0.54, 2.01, 2.68], [0.59, 2.49, 6.9], [10.51, 5.83, 8.33], [7.26, 6.25, 1.48], [6.03, 1.47, 4.81]], "Ta": [[8.47, 4.42, 4.61], [3.81, 6.66, 9.35], [6.99, 0.05, 0.71], [4.12, 5.34, 4.48], [4.62, 6.95, 1.76], [2.45, 9.1, 3.39], [5.82, 9.57, 6.11], [3.59, 2.85, 0.87], [2.21, 1.31, 5.14], [0.63, 5.5, 4.39], [10.11, 9.24, 7.94], [8.96, 9.18, 2.85], [3.56, 9.58, 8.71], [9.1, 2.75, 0.3]]}}, "density": {"method": "The volume that VASP's r²SCAN gave after the learned potential's quench.", "known_error": "Against 31 measured amorphous metals it was 3% high on average, and its root-mean-square error in a change was 9%.", "g_per_cm3": 10.4}}